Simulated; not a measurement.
{"formula": "Ca2Co", "space_group": "I4/mmm", "property": "Bader charges", "method": {"name": "r²SCAN, with Bader's analysis of the density", "program": "our DFT code", "known_error": "In our tests on over 100 crystals, our DFT code's and VASP's mean charges of an element differed by 0.01 e in the median, and by about 0.3 e at most, in perchlorates, where our DFT code's match a calculation with all the electrons."}, "notes": ["A Bader charge is not an oxidation state: in a salt it's usually smaller, and in an alloy it also counts how the atoms share the space.", "Our own script averages the atoms' charges, and gives any maximum of the density on a bond between two like atoms of a non-metal or metalloid to those atoms.", "Electrons between the atoms, as in an electride, count as an atom's unless the density has a maximum there.", "The remaining notes are on the crystal's structure and ground state.", "r²SCAN puts the magnetic metals Cr, Fe and Co too low in energy beside many of their compounds, so one that has been made can seem unstable, most of all where that element is among its competing phases.", "r²SCAN can give a metal moments that are too large, or that the real one lacks, and can choose the wrong order."], "caution": "The crystal's structure or ground state is in some doubt; see the notes after the results.", "values": {"mean_charges_e": {"Ca": 1.06, "Co": -2.12}, "mean_basin_volumes_Å3": {"Ca": 20.0, "Co": 44.1}}, "structure": {"cell": {"a": 3.624, "c": 12.796}, "sites": [["Ca", "4e", 0, 0, 0.372], ["Co", "2a", 0, 0, 0]], "relaxed_in": "r²SCAN", "starting_structure": "a guess, made by putting other elements into a structure that a learned potential had relaxed, and scaling its cell"}, "ground_state": {"method": "r²SCAN", "program": "our DFT code", "energy_above_hull_meV_per_atom": 260, "magnetic_order": "antiferromagnetic"}, "notes_on_the_results": {"notes": ["The remaining notes are on the crystal's structure and ground state.", "Another structure of this formula, one from OQMD in space group C2/m, lies 155 meV per atom below the crystal."]}, "run_times": {"this_property": ["Our DFT code, r²SCAN single point with Bader charges (6 atoms, 512 k-points, spin-polarised): 2.2 min on 4 vCPUs (Intel Xeon)."]}}